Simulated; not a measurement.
{"formula": "TmSb", "space_group": "Fm-3m", "property": "plasma frequency and Fermi velocity", "method": {"name": "r²SCAN+rVV10", "program": "Our DFT code and BoltzTraP2 26.3.1", "known_error": "In our tests on 28 metals, its plasma frequencies missed the measured ones by 13% in the median and were mostly too high, most of all in the magnets Fe and FeSn, at 1.7 and 2.6 times the measured."}, "notes": ["BoltzTraP2 interpolated the bands from 120 irreducible k-points. The sums over the Fermi surface are at 300 K, without spin–orbit coupling. The plasma frequency is Drude's, unscreened. All electrons are taken to have one mean free path λ, which isn't calculated. Correlations that make electrons heavier are left out.", "The remaining notes are on the crystal's structure and ground state.", "Tm is calculated as trivalent, with its 4f electrons held in the core, so their moment and levels are left out. Its PAW file is pslibrary's, regenerated with an added f projector that was set by agreement with VASP.", "The ground state's values with spin–orbit coupling are our DFT code's without it, plus the changes that VASP finds in r²SCAN, since our DFT code can't add it with our PAW files that hold 4f electrons in the core."], "structure": {"cell": {"a": 6.083}, "sites": [["Tm", "4a", 0, 0, 0], ["Sb", "4b", 0.5, 0.5, 0.5]], "relaxed_in": "r²SCAN+rVV10", "starting_structure": "a measured one from the Crystallography Open Database"}, "values": {"plasma_frequency_eV": 2.45, "rms_fermi_velocity_1e5_m_per_s": 7.65, "resistivity_times_mean_free_path_1e-16_ohm_m2": 63.5}, "ground_state": {"method": "r²SCAN+rVV10", "program": "our DFT code", "energy_above_hull_meV_per_atom": 0, "magnetic_order_without_4f_moments": "none"}, "run_times": {"this_property": ["Our DFT code, r²SCAN+rVV10 single point with band energies, 3 runs (2 atoms, 9×9×9 k-mesh): from 4 s (bands at 120 k-points) to 6 s (bands at 320 k-points) on 4 vCPUs (AMD EPYC), summing to 15 s.", "BoltzTraP2, band interpolation and Boltzmann transport, 2 runs (2 atoms, 4 bands): 6 s (56 irreducible k-points) and 7 s (120 irreducible k-points) on 4 vCPUs (AMD EPYC).", "Together these used 1.9 vCPU-minutes."]}}